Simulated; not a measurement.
{"material": "amorphous Al₅₂Hf₄₈ oxide", "family": "amorphous high-κ oxides", "design": {"base": "Al", "second": "Hf", "second_percent": 48, "third": null, "third_percent": 0, "fourth": null, "fourth_percent": 0, "nitrogen": 0}, "nominal_atomic_percent": {"Al": 18.98, "Hf": 17.52, "O": 63.5}, "method": "One cell of this glass, which learned potentials quenched from the melt and DFT then relaxed. One cell's values scatter about the glass's. Springs kept the hot anions from pairing. So fast a quench leaves more disorder than a real glass has, and the composition may really crystallise or unmix. VASP then calculated the cells in r²SCAN+rVV10 at one k-point, without spin. A cell counts as relaxed if no force is over 0.15 eV/Å. A learned potential proposes how the ions follow a strain or a field, and directions in which it slides are pinned. That can leave one cell's modulus a fifth too high. The moduli are Voigt's averages, an upper bound. Neighbours are counted within 1.32 times the cation's usual distance to its three nearest anions, and their means are over the cations. The mean bond length averages each kind of bond's median. The formation energy is from the elements' crystals and molecules, whose runs had their own cutoff and k-meshes, with no correction. The electrons' responses are plain r²SCAN's. The spectrum is of independent electrons on a finer mesh, with the empty bands raised by HSE06's shift. Tauc's line is fitted where α is 30,000 to 200,000 per cm, and no gap is given where it ends well below the cells' lowest transitions. The index is at 633 nm, from ε∞ in a finite field, with that spectrum's dispersion.", "check_against_measurements": {"summary": "Against measurements on dense films and bulk glasses of oxides and oxynitrides, this method's mean error, and its root-mean-square error in a change, were: density 1% low and 5% (45 cases); Young's modulus 18% low and 21% (29 cases); index 1% high and 3% (34 cases); dielectric constant κ 3% low and 37% (76 cases); Tauc gap 13% low and 23% (31 cases, and 1 with no value). Over amorphous materials of all sorts, they were 1% high and 2% for 50 bond lengths, and 1% high and 13% for 53 coordination numbers. No formation energy or thermal conductivity was compared.", "properties": {"density": {"bar": "met", "least_change_taken_as_resolved": "12%"}, "Young's modulus": {"bar": "missed, with an error in a change of 21% (23% among films), against a bar of 11% and 64% for predicting no change", "least_change_taken_as_resolved": "26%"}, "refractive index": {"bar": "missed, with an error in a change of 4.1% among films, against a bar of 3.5% and 19% for predicting no change", "least_change_taken_as_resolved": "7%"}, "dielectric constant κ": {"bar": "missed, with an error in a change of 37% (45% among films), against a bar of 15% and 90% for predicting no change", "least_change_taken_as_resolved": "57%"}, "Tauc gap": {"bar": "missed, with an error in a change of 23%, against a bar of 9% and 39% for predicting no change", "least_change_taken_as_resolved": "26%"}, "mean bond length": {"bar": "missed, with an error in a change of 2.7% among films, against a bar of 2% and 22% for predicting no change", "least_change_taken_as_resolved": "4%"}, "mean coordination number": {"bar": "missed, with an error in a change of 13% (15% among films), against a bar of 10% and 69% for predicting no change", "least_change_taken_as_resolved": "17%"}}}, "atoms_in_the_cell": {"Al": 18, "Hf": 17, "O": 61}, "density_g_per_cm3": 6.75, "youngs_modulus_gpa": 168.041, "mean_coordination": 5.6, "mean_bond_length_angstrom": 1.999, "formation_energy_ev_per_atom": -3.477, "static_dielectric_constant": 13.879, "refractive_index": 1.905, "tauc_gap_ev": 5.651, "bulk_modulus_gpa": 124.741, "shear_modulus_gpa": 65.873, "electronic_dielectric_constant": 3.546, "hse06_gap_between_levels_at_gamma_ev": 5.32, "failures": [], "structure_from_the_learned_potential": {"cubic_cell_side_angstrom": 10.369, "positions_angstrom": {"Al": [[9.09, 7.95, 8.901], [2.007, 7.374, 4.252], [3.611, 7.414, 10.035], [10.065, 8.797, 4.953], [0.983, 5.39, 10.08], [4.696, 7.422, 5.221], [3.796, 5.934, 2.617], [1.219, 2.622, 8.487], [8.246, 9.808, 0.334], [8.84, 6.549, 1.028], [8.831, 2.184, 0.669], [6.136, 9.911, 4.957], [7.35, 8.172, 3.028], [3.148, 9.505, 5.961], [0.341, 1.122, 2.094], [7.276, 5.069, 3.319], [9.861, 10.182, 7.792], [4.942, 3.544, 3.69]], "Hf": [[3.215, 0.009, 9.625], [8.651, 4.602, 8.724], [5.834, 5.379, 0.25], [2.377, 4.555, 5.393], [0.806, 4.414, 2.53], [7.712, 7.304, 6.038], [1.166, 6.894, 7.506], [3.861, 1.737, 6.607], [6.088, 9.213, 8.023], [5.961, 0.701, 1.871], [9.555, 4.834, 5.304], [0.543, 1.618, 5.617], [6.049, 2.293, 9.288], [3.255, 2.697, 1.107], [2.721, 9.256, 2.45], [8.175, 2.233, 3.875], [4.958, 5.086, 7.477]], "O": [[4.706, 0.383, 5.445], [6.667, 3.565, 4.219], [2.115, 6.59, 9.368], [7.892, 5.406, 0.091], [9.98, 1.142, 3.691], [9.927, 10.186, 6.022], [7.547, 6.593, 2.226], [0.141, 1.422, 7.817], [4.621, 8.846, 9.401], [4.129, 3.413, 5.297], [8.425, 9.777, 8.806], [5.495, 5.055, 2.702], [6.513, 4.346, 8.727], [7.589, 2.303, 1.906], [2.546, 8.881, 0.401], [2.014, 2.837, 6.851], [0.718, 5.119, 6.606], [4.539, 1.233, 0.176], [8.907, 8.117, 0.291], [0.032, 5.8, 1.227], [4.829, 6.254, 9.087], [9.76, 7.409, 6.174], [3.599, 6.16, 4.502], [6.918, 0.675, 0.025], [2.072, 0.882, 1.942], [9.035, 4.24, 3.25], [5.676, 0.84, 7.935], [9.915, 6.309, 8.962], [5.811, 6.255, 6.098], [4.438, 6.624, 1.063], [9.097, 2.851, 5.636], [3.092, 5.612, 7.028], [0.947, 5.824, 4.181], [0.943, 8.781, 3.709], [6.033, 8.189, 4.25], [4.572, 9.746, 2.207], [8.534, 8.49, 4.228], [0.982, 3.341, 4.417], [4.958, 3.629, 0.302], [3.019, 4.242, 2.936], [8.199, 2.709, 9.491], [7.466, 7.556, 8.14], [3.018, 0.081, 7.656], [2.504, 7.17, 2.499], [0.291, 3.971, 9.124], [9.569, 0.528, 0.841], [2.037, 4.327, 0.744], [4.656, 2.207, 2.59], [0.291, 8.69, 8.328], [7.997, 5.968, 4.607], [2.238, 0.641, 5.366], [4.613, 8.503, 6.68], [4.558, 3.088, 7.944], [7.127, 9.344, 6.291], [10.351, 2.786, 1.503], [1.918, 8.048, 6.081], [7.271, 9.403, 1.811], [6.855, 0.697, 3.863], [8.352, 5.228, 6.91], [3.46, 8.634, 4.366], [2.25, 1.903, 9.729]]}}, "structure_relaxed_by_dft": {"cubic_cell_side_angstrom": 10.342, "positions_angstrom": {"Al": [[9.072, 7.926, 8.868], [1.998, 7.349, 4.24], [3.606, 7.407, 10.008], [10.035, 8.768, 4.946], [0.981, 5.389, 10.059], [4.676, 7.397, 5.219], [3.785, 5.913, 2.602], [1.22, 2.624, 8.467], [8.226, 9.781, 0.328], [8.816, 6.534, 1.03], [8.832, 2.191, 0.655], [6.116, 9.875, 4.951], [7.323, 8.147, 3.02], [3.148, 9.485, 5.95], [0.348, 1.107, 2.085], [7.256, 5.039, 3.296], [9.831, 10.162, 7.766], [4.918, 3.527, 3.683]], "Hf": [[3.193, 0.017, 9.611], [8.625, 4.588, 8.692], [5.831, 5.381, 0.265], [2.366, 4.537, 5.388], [0.808, 4.411, 2.524], [7.674, 7.27, 6.024], [1.169, 6.862, 7.477], [3.863, 1.735, 6.595], [6.112, 9.218, 8.033], [5.941, 0.685, 1.852], [9.521, 4.825, 5.279], [0.539, 1.618, 5.602], [6.025, 2.3, 9.264], [3.257, 2.7, 1.111], [2.709, 9.218, 2.446], [8.151, 2.211, 3.859], [4.928, 5.07, 7.473]], "O": [[4.694, 0.391, 5.422], [6.646, 3.543, 4.2], [2.114, 6.579, 9.344], [7.892, 5.372, 0.099], [9.957, 1.134, 3.678], [9.894, 10.162, 6.003], [7.502, 6.573, 2.206], [0.145, 1.425, 7.794], [4.612, 8.839, 9.376], [4.136, 3.421, 5.308], [8.395, 9.744, 8.768], [5.478, 5.032, 2.682], [6.494, 4.354, 8.707], [7.574, 2.288, 1.88], [2.533, 8.844, 0.395], [2.012, 2.837, 6.837], [0.702, 5.082, 6.597], [4.533, 1.237, 0.177], [8.886, 8.095, 0.284], [0.031, 5.796, 1.231], [4.804, 6.241, 9.076], [9.733, 7.372, 6.156], [3.588, 6.138, 4.487], [6.883, 0.646, 10.333], [2.079, 0.865, 1.922], [9.006, 4.222, 3.228], [5.661, 0.869, 7.888], [9.893, 6.287, 8.932], [5.786, 6.226, 6.084], [4.439, 6.634, 1.071], [9.062, 2.833, 5.618], [3.071, 5.631, 7.008], [0.945, 5.811, 4.18], [0.936, 8.765, 3.697], [6.017, 8.158, 4.244], [4.565, 9.692, 2.191], [8.51, 8.459, 4.214], [0.971, 3.339, 4.403], [4.935, 3.641, 0.303], [3.026, 4.209, 2.942], [8.178, 2.695, 9.456], [7.442, 7.521, 8.14], [3.011, 0.076, 7.645], [2.479, 7.129, 2.484], [0.291, 3.961, 9.122], [9.55, 0.53, 0.827], [2.046, 4.348, 0.755], [4.646, 2.186, 2.59], [0.293, 8.671, 8.296], [7.961, 5.95, 4.578], [2.238, 0.647, 5.353], [4.616, 8.494, 6.663], [4.514, 3.093, 7.962], [7.111, 9.316, 6.283], [0.004, 2.776, 1.505], [1.904, 8.034, 6.052], [7.257, 9.371, 1.798], [6.84, 0.677, 3.849], [8.313, 5.223, 6.88], [3.457, 8.604, 4.352], [2.249, 1.915, 9.708]]}}, "run_times": ["melt and quench on the learned potential PET-MAD-S 1.6, 6 runs (96 to 104 atoms): 3,528 to 4,464 s each on 4 vCPUs (Intel Xeon).", "r²SCAN+rVV10 relaxation in VASP, 6 runs (96 to 104 atoms): 186 to 567 s each on 16 vCPUs (AMD EPYC, Intel Xeon).", "r²SCAN response to a field in VASP, 4 runs (96 to 104 atoms): 713 to 1,488 s each on 16 vCPUs (AMD EPYC, Intel Xeon).", "r²SCAN+rVV10 force constants in VASP, 4 runs (96 to 104 atoms): 436 to 509 s each on 16 vCPUs (Intel Xeon).", "r²SCAN+rVV10 elastic constants in VASP, 6 runs (96 to 104 atoms): 634 to 1,159 s each on 16 vCPUs (AMD EPYC, Intel Xeon).", "HSE06 levels in VASP, 4 runs (96 to 104 atoms): 112 to 188 s each on 16 vCPUs (AMD EPYC, Intel Xeon).", "r²SCAN optical spectrum in VASP, 4 runs (96 to 104 atoms): 431 to 825 s each on 16 vCPUs (AMD EPYC, Intel Xeon)."]}